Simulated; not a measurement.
{"formula": "SrLaMg10", "space_group": "Pmmm", "property": "plasma frequency and Fermi velocity", "method": {"name": "r²SCAN", "program": "The DFT code and BoltzTraP2 26.3.1", "known_error": "In our tests on 28 metals, its plasma frequencies missed the measured ones by 13% in the median and were mostly too high, most of all in the magnets Fe and FeSn, at 1.7 and 2.6 times the measured."}, "notes": ["BoltzTraP2 interpolated the bands from 760 irreducible k-points. The sums over the Fermi surface are at 300 K, without spin–orbit coupling. The plasma frequency is Drude's, unscreened. All electrons are taken to have one mean free path λ, which isn't calculated. Correlations that make electrons heavier are left out."], "structure": {"cell": {"a": 4.981, "b": 6.132, "c": 10.634}, "sites": [["Sr", "1a", 0, 0, 0], ["La", "1g", 0, 0.5, 0.5], ["Mg", "1d", 0.5, 0, 0.5], ["Mg", "1f", 0.5, 0.5, 0], ["Mg", "2q", 0, 0, 0.3356], ["Mg", "2r", 0, 0.5, 0.1703], ["Mg", "4v", 0.5, 0.255, 0.2573]], "relaxed_in": "r²SCAN", "starting_structure": "a calculated one from the Alexandria database"}, "values": {"plasma_frequency_eV": 3.54, "rms_fermi_velocity_1e5_m_per_s": 4.88, "resistivity_times_mean_free_path_1e-16_ohm_m2": 21.1, "lowest_plasma_frequency_eV": 2.88, "highest_plasma_frequency_eV": 4.35, "resistivity_times_mean_free_path_along_best_axis_1e-16_ohm_m2": 14.5, "resistivity_times_mean_free_path_along_worst_axis_1e-16_ohm_m2": 32.6}, "ground_state": {"method": "r²SCAN", "program": "dft", "energy_above_hull_meV_per_atom": 30, "magnetic_order": "none"}, "notes_on_the_results": {"notes": ["The plasma frequency is 4.35 eV along a, 3.23 along b and 2.88 along c, with a root mean square of 3.54. On their own k-mesh, these sums have 0.55 states per eV and atom at the Fermi level.", "The resistivity times λ is 14.5 × 10⁻¹⁶ Ω m² along a, 23.5 along b and 32.6 along c, with a harmonic mean of 21.1."]}, "run_times": {"this_property": ["r²SCAN single point with band energies, 7 runs (12 atoms, 144 k-points): from 10 s (bands at 126 k-points) to 27 s (bands at 760 k-points) on 16 vCPUs (AMD EPYC), summing to 2.0 min.", "BoltzTraP2, band interpolation and Boltzmann transport, 4 runs (12 atoms, 9 bands): from 4 s (56 irreducible k-points) to 7 s (760 irreducible k-points) on 4 vCPUs (AMD EPYC), summing to 20 s.", "Together these used 33 vCPU-minutes."]}}